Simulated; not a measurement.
{"formula": "SeS2", "space_group": "P1", "property": "electric field gradients and quadrupole couplings", "method": {"name": "r²SCAN+rVV10", "program": "dft", "known_error": "In our tests on 74 crystals, 83 quadrupole couplings of various elements lay typically 10% from the measured ones, and within 25% four times in five, though small ones can be far off."}, "notes": ["The gradients are for atoms at rest. Vzz is the tensor's principal value of largest size. A coupling is the size of eQVzz/h, for the isotope's tabulated quadrupole moment Q (Stone, IAEA, INDC(NDS)-0833, 2021). A site's number counts its element's sites in the structure's order.", "The remaining notes are on the crystal's structure and ground state.", "The gap in r²SCAN+rVV10 is typically 20 to 30% too narrow, by our tests."], "values": {"sites": {"Se1": {"Vzz_1e21_V_per_m2": -62.3, "asymmetry": 0.37}, "Se2": {"Vzz_1e21_V_per_m2": -61.5, "asymmetry": 0.37}, "S1": {"Vzz_1e21_V_per_m2": -24.9, "asymmetry": 0.54, "Vzz_axis": "at 88° to its shortest bond (to S)", "isotope": "33S", "quadrupole_coupling_size_MHz": 41.9, "highest_NQR_line_MHz": 21.9}, "S2": {"Vzz_1e21_V_per_m2": -25.6, "asymmetry": 0.53, "Vzz_axis": "at 89° to its shortest bond (to S)", "isotope": "33S", "quadrupole_coupling_size_MHz": 43.0, "highest_NQR_line_MHz": 22.5}, "S3": {"Vzz_1e21_V_per_m2": -26.3, "asymmetry": 0.55, "Vzz_axis": "at 88° to its shortest bond (to S)", "isotope": "33S", "quadrupole_coupling_size_MHz": 44.1, "highest_NQR_line_MHz": 23.1}, "S4": {"Vzz_1e21_V_per_m2": -25.7, "asymmetry": 0.55, "Vzz_axis": "at 88° to its shortest bond (to S)", "isotope": "33S", "quadrupole_coupling_size_MHz": 43.2, "highest_NQR_line_MHz": 22.6}}}, "structure": {"cell": {"a": 4.532, "b": 6.285, "c": 6.257, "alpha": 78.89, "beta": 88.56, "gamma": 69.65}, "sites": [["Se", "1a", 0, 0, 0], ["Se", "1a", 0.0176, 0.0066, 0.3744], ["S", "1a", 0.1636, 0.3077, 0.3815], ["S", "1a", 0.5703, 0.2996, 0.8747], ["S", "1a", 0.7155, 0.5695, 0.7451], ["S", "1a", 0.752, 0.5701, 0.4123]], "relaxed_in": "r²SCAN+rVV10", "starting_structure": "a calculated one from the Alexandria database"}, "ground_state": {"method": "r²SCAN+rVV10", "program": "dft", "energy_above_hull_meV_per_atom": 45, "magnetic_order": "none"}, "notes_on_the_results": {"notes": ["By Löwdin's projections, S2's p orbital along the axis of Vzz holds 1.82 electrons, and the two across it 1.15 each on average; S3's p orbital along the axis of Vzz holds 1.83 electrons, and the two across it 1.14 each on average; S4's p orbital along the axis of Vzz holds 1.81 electrons, and the two across it 1.14 each on average. These counts move charge from anions to cations, so they compare only between sites with like neighbours, and to about 0.03 electron. In our tests such counts followed large changes of a gradient, but not always those of about 10%."]}, "run_times": {"this_property": ["r²SCAN+rVV10 single point with electric field gradients (6 atoms, 240 k-points): 7 s on 16 vCPUs (AMD EPYC).", "r²SCAN+rVV10 single point (6 atoms, 240 k-points): 11 s on 16 vCPUs (AMD EPYC).", "Together these used 4.8 vCPU-minutes."]}}